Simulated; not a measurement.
{"formula": "Na3LiBe2F8", "space_group": "P2_1/c", "property": "spin–orbit splittings at the band edges", "method": {"name": "r²SCAN with spin–orbit coupling", "program": "dft", "known_error": "In our tests on 11 semiconductors with no atom heavier than tellurium, r²SCAN's split-off energies were typically 5% under the measured ones (in Carrier and Wei, arXiv:cond-mat/0403409), while its gaps are usually too narrow, and its spin splittings have had only one test against measurement (Sakano et al., arXiv:1205.3005)."}, "notes": ["The bands, and so the gap, were made self-consistent with spin–orbit coupling, with no atom moved.", "The crystal has an inversion, which with time reversal keeps every level twofold, so no band's spins are split.", "Coordinates of k are in the reciprocal axes of the conventional cell.", "The remaining notes are on the crystal's structure and ground state.", "The gap of a halide in r²SCAN is typically 25 to 35% too narrow, by our tests."], "values": {"r²SCAN_gap_without_the_coupling_eV": 8.17, "r²SCAN_gap_with_the_coupling_eV": 8.17, "valence_top_at": "near k = (0.42, 0, 0.08)", "conduction_bottom_at": "Γ", "valence_spin_splitting_meV": 0, "valence_spin_splitting_coefficient_α_eV_Å": 0, "conduction_spin_splitting_meV": 0, "conduction_spin_splitting_coefficient_α_eV_Å": 0}, "structure": {"cell": {"a": 6.485, "b": 9.477, "c": 9.914, "beta": 93.74}, "sites": [["Na", "4e", 0.15, 0.1143, 0.4209], ["Na", "4e", 0.139, 0.7233, 0.3607], ["Na", "4e", 0.3323, 0.0646, 0.1102], ["Li", "4e", 0.449, 0.1283, 0.6964], ["Be", "4e", 0.1237, 0.0801, 0.8425], ["Be", "4e", 0.3963, 0.6651, 0.0878], ["F", "4e", 0.0409, 0.0197, 0.2214], ["F", "4e", 0.0581, 0.1597, 0.9675], ["F", "4e", 0.1835, 0.1911, 0.7339], ["F", "4e", 0.1937, 0.5979, 0.0268], ["F", "4e", 0.3192, -0.0077, 0.8866], ["F", "4e", 0.352, 0.7144, 0.688], ["F", "4e", 0.4627, 0.0537, 0.3376], ["F", "4e", 0.4819, 0.2227, 0.532]], "relaxed_in": "r²SCAN", "starting_structure": "a calculated one from the Materials Project"}, "ground_state": {"method": "r²SCAN", "program": "dft", "energy_above_hull_meV_per_atom": 0, "magnetic_order": "none"}, "notes_on_the_results": {"notes": ["Without the coupling, neither edge is a threefold level that lies clear of the other bands, so no split-off energy is given."]}, "run_times": {"this_property": ["r²SCAN+SOC single point with band energies (56 atoms, 16 k-points, with a search for the band edges over many further k-points): 41 s on 16 vCPUs (AMD EPYC)."]}}